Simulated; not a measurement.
{"formula": "Ta3VMo2", "space_group": "P4/mmm", "property": "electric field gradients and quadrupole couplings", "method": {"name": "r²SCAN", "program": "dft", "known_error": "In our tests on 74 crystals, none a known magnet or with a U, 83 quadrupole couplings lay typically 10% from the measured ones, but small ones can be far off, and in four salts with nearly degenerate d orbitals Fe's Mössbauer splittings were mostly 1.6 to 3 times too large."}, "notes": ["The gradients are for atoms at rest. Vzz is the tensor's principal value of largest size. A coupling is the size of eQVzz/h, for the isotope's tabulated quadrupole moment Q (Stone, IAEA, INDC(NDS)-0833, 2021). A site's number counts its element's sites in the structure's order.", "Spin–orbit coupling is left out, which can move the gradients at and beside Ta. In our tests it moved some heavy elements' by next to nothing, and Bi's in Bi₂Se₃ by over half.", "The gradients are those of the magnetic state, whose order, uneven filling of the orbitals or slight distortion can give a site a gradient or an asymmetry that the structure's symmetry forbids. Where it makes a site's atoms differ, the largest is given. An NQR line leaves out the hyperfine field of that order, which would split it.", "The remaining notes are on the crystal's structure and ground state.", "A non-collinear magnetic order, of which none was calculated, may be lower.", "r²SCAN can give a metal moments that are too large, or that the real one lacks, and can choose the wrong order."], "caution": "Some of these results are doubtful; see the notes after them.", "structure": {"cell": {"a": 3.217, "c": 9.584}, "sites": [["Ta", "1a", 0, 0, 0], ["Ta", "2g", 0, 0, 0.3317], ["V", "1d", 0.5, 0.5, 0.5], ["Mo", "2h", 0.5, 0.5, 0.1695]], "relaxed_in": "r²SCAN", "starting_structure": "a calculated one from the Alexandria database"}, "values": {"sites": {"Ta1": {"Vzz_1e21_V_per_m2": -1.39, "asymmetry": 0.0, "isotope": "181Ta", "quadrupole_coupling_size_MHz": 106, "highest_NQR_line_MHz": 22.8}, "Ta2": {"Vzz_1e21_V_per_m2": null}, "V": {"Vzz_1e21_V_per_m2": -0.16, "asymmetry": 0.0, "Vzz_axis": "along c", "isotope": "51V", "quadrupole_coupling_size_MHz": 0.205, "highest_NQR_line_MHz": 0.044}, "Mo": {"Vzz_1e21_V_per_m2": -0.33, "asymmetry": 0.0, "isotope": "95Mo", "quadrupole_coupling_size_MHz": 0.176, "highest_NQR_line_MHz": 0.053}}}, "ground_state": {"method": "r²SCAN", "program": "dft", "energy_above_hull_meV_per_atom": 44, "magnetic_order": "antiferromagnetic"}, "notes_on_the_results": {"notes": ["In 10²¹ V/m², Vzz comes out as +0.77 (asymmetry 0.00) at Ta2. That isn't given as a value, since it changes much with the k-points.", "At V, a coarser mesh of k-points changes the gradient by 11%.", "By Löwdin's projections, V's d orbitals hold 3.87 electrons, and dxy + dx²−y² − (dxz + dyz)/2 − dz² is −0.03, with z along the axis of Vzz. These counts move charge from anions to cations, so they compare only between sites with like neighbours, and to about 0.03 electron. A positive imbalance makes Vzz more positive, but uneven p orbitals, which aren't counted, often outweigh it.", "At Ta1 and Mo, a coarser mesh of k-points may change the gradient by up to a quarter, or by 0.04 × 10²¹ V/m² where it is small."]}, "run_times": {"this_property": ["r²SCAN single point with electric field gradients, 2 runs (12 atoms, spin-polarised): 38 s (512 k-points) and 42 s (1,125 k-points) on 16 vCPUs (Intel Xeon).", "r²SCAN single point (12 atoms, 512 k-points, spin-polarised): 37 s on 16 vCPUs (Intel Xeon).", "Together these used 31 vCPU-minutes."]}}